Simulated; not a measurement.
{"formula": "TbCl2F", "space_group": "C2/c", "property": "phonon spectrum", "method": {"name": "harmonic phonons by finite displacements in r²SCAN", "program": "Our DFT code for the forces and phonopy 4.13 for the interpolation, with our own scripts for the force constants and sums", "known_error": "In our tests of r²SCAN on insulators without moments, the highest optical frequency at Γ, without any longitudinal shift, was typically 1.3% from the measured one (91 crystals) and the entropy at 298 K 1.2% (62), with nine in ten within about 6 and 4%, but one soft polar mode was 30% too low."}, "notes": ["The force constants are from frozen waves at 6 distinct wavevectors, on a superlattice that is at least 10 Å across.", "The LO–TO splitting is from Born charges and ε∞ found by perturbation theory in our DFT code with r²SCAN.", "The optical frequencies at Γ are without the shift of the longitudinal modes.", "The sums over the modes are given whether or not the crystal survives to each temperature, and leave out anharmonicity and thermal expansion.", "The sums also lack the part of the 4f electrons that are held in the core.", "An instability between the calculated wavevectors could be missed, as could a weak one to a uniform strain.", "The Debye temperature is that of a Debye spectrum with the same mean frequency, and can lie far from the usual one, which rests on the sound waves.", "The dispersion's lines are in the reciprocal axes of the conventional cell, and run from Γ up to the wave that doubles the primitive cell. A point with * is interpolated, which is least sure for the lowest branches, and can make a real mode imaginary. At ζ = 0 the longitudinal modes have their shift for that direction.", "Wavevectors q are in the reciprocal axes of the conventional cell.", "Our tests of these vibrations against measurement had no crystal with a partly filled 4f shell in the core.", "The remaining notes are on the crystal's structure and ground state.", "Tb is calculated as trivalent, with its 4f electrons held in the core, so their moment and levels are left out. Its PAW file is pslibrary's, regenerated with an added f projector that was set by agreement with VASP.", "Tb's filled 4f level can really lie above the anions' bands, and narrow the gap greatly.", "The gap in r²SCAN is usually too narrow, unless a real 4f level lies inside it."], "structure": {"cell": {"a": 8.884, "b": 5.808, "c": 6.827, "beta": 109.79}, "sites": [["Tb", "4e", 0, 0.2316, 0.25], ["Cl", "8f", 0.1896, 0.4732, 0.6059], ["F", "4a", 0, 0, 0]], "relaxed_in": "r²SCAN", "starting_structure": "a calculated one from the Materials Project"}, "values": {"has_imaginary_modes": false, "highest_frequency_cm-1": 525, "optical_frequencies_at_gamma_cm-1": [81, 89, 104, 116, 131, 134, 135, 152, 159, 187, 187, 197, 202, 202, 228, 238, 241, 252, 257, 429, 481], "highest_longitudinal_frequency_at_gamma_cm-1": 525, "frequencies_at_zone_boundary_cm-1": {"q = (1/2, 1/2, 1/2)": [50, 69, 71, 91, 103, 111, 125, 126, 140, 148, 158, 166, 173, 182, 197, 206, 210, 234, 235, 247, 249, 265, 460, 469], "q = (1, 0, 0)": [50, 68, 69, 87, 88, 101, 109, 134, 145, 159, 161, 161, 182, 186, 199, 206, 211, 213, 243, 262, 265, 266, 430, 482], "q = (0, 0, 1/2)": [51, 51, 79, 79, 101, 101, 130, 130, 132, 132, 151, 151, 180, 180, 206, 206, 226, 226, 244, 244, 254, 254, 484, 484], "q = (1/2, 1/2, 0)": [57, 75, 88, 95, 96, 107, 115, 133, 143, 152, 159, 168, 173, 178, 187, 196, 201, 210, 242, 250, 268, 268, 430, 503], "q = (1, 0, 1/2)": [77, 77, 92, 92, 118, 118, 120, 120, 148, 148, 166, 166, 182, 182, 191, 191, 210, 210, 251, 251, 253, 253, 463, 463]}, "dispersion_cm-1": {"(ζ, 0, 0)": {"ζ = 0": [0, 0, 0, 81, 89, 105, 116, 133, 134, 135, 152, 187, 187, 192, 202, 202, 228, 237, 241, 252, 257, 277, 429, 481], "ζ = 1/4*": [14, 21, 47, 77, 91, 105, 115, 134, 135, 142, 153, 180, 187, 187, 203, 203, 223, 228, 242, 258, 259, 276, 429, 481], "ζ = 1/2*": [31, 42, 69, 89, 94, 103, 113, 128, 141, 153, 157, 175, 176, 189, 199, 205, 207, 224, 243, 260, 262, 274, 429, 482], "ζ = 3/4*": [47, 60, 64, 92, 94, 108, 112, 123, 147, 156, 160, 164, 180, 189, 195, 206, 209, 217, 244, 262, 263, 269, 429, 482], "ζ = 1": [50, 68, 69, 87, 88, 101, 109, 134, 145, 159, 161, 161, 182, 186, 199, 206, 211, 213, 243, 262, 265, 266, 430, 482]}, "(0, ζ, 0)": {"ζ = 0": [0, 0, 0, 81, 89, 104, 126, 131, 135, 152, 159, 169, 187, 190, 197, 202, 212, 228, 238, 252, 257, 266, 429, 525], "ζ = 1/4*": [32, 49, 51, 87, 92, 106, 123, 133, 134, 147, 157, 170, 175, 187, 192, 194, 215, 232, 239, 244, 254, 274, 429, 520], "ζ = 1/2*": [60, 76, 76, 95, 98, 109, 122, 132, 133, 147, 152, 162, 170, 177, 191, 192, 211, 235, 240, 240, 251, 281, 430, 507], "ζ = 3/4*": [63, 74, 77, 88, 91, 108, 110, 132, 146, 151, 160, 165, 170, 179, 198, 200, 209, 223, 243, 247, 257, 280, 430, 491], "ζ = 1": [50, 68, 69, 87, 88, 101, 109, 134, 145, 159, 161, 161, 182, 186, 199, 206, 211, 213, 243, 262, 265, 266, 430, 482]}, "(0, 0, ζ)": {"ζ = 0": [0, 0, 0, 81, 89, 107, 116, 134, 135, 140, 152, 187, 187, 189, 202, 202, 222, 228, 238, 241, 252, 257, 481, 487], "ζ = 1/8*": [13, 20, 31, 84, 87, 108, 115, 130, 135, 144, 150, 182, 186, 188, 202, 204, 222, 227, 237, 243, 252, 256, 481, 487], "ζ = 1/4*": [27, 38, 59, 81, 90, 112, 113, 123, 137, 147, 147, 172, 182, 186, 203, 207, 224, 226, 238, 247, 253, 255, 482, 486], "ζ = 3/8*": [40, 51, 76, 79, 95, 107, 120, 123, 136, 140, 148, 159, 180, 183, 204, 208, 226, 226, 240, 247, 254, 254, 483, 485], "ζ = 1/2": [51, 51, 79, 79, 101, 101, 130, 130, 132, 132, 151, 151, 180, 180, 206, 206, 226, 226, 244, 244, 254, 254, 484, 484]}}, "density_of_states": {"bin_width_cm-1": 40, "percent_of_modes": [1, 10, 18, 17, 19, 13, 15, 0, 0, 0, 2, 3, 3, 0]}, "mean_frequency_cm-1": 187, "mean_frequency_by_element_cm-1": {"Tb": 123, "Cl": 178, "F": 267}, "debye_temperature_of_the_mean_frequency_K": 358, "widest_gap_cm-1": 148, "branch_groups": [{"branches": 22, "range_cm-1": [0, 281], "kinetic_energy_percent": {"Cl": 54, "Tb": 27, "F": 19}}, {"branches": 2, "range_cm-1": [429, 525], "kinetic_energy_percent": {"F": 93}}], "zero_point_energy_meV_per_atom": 34.7, "vibrational_free_energy_meV_per_atom": {"50 K": 34, "100 K": 31, "200 K": 13, "298 K": -16, "600 K": -145, "1000 K": -376}, "vibrational_entropy_J_per_K_mol_atoms": {"50 K": 3.2, "100 K": 10.7, "200 K": 23.4, "298 K": 32.2, "600 K": 48.9, "1000 K": 61.4}, "isochoric_heat_capacity_J_per_K_mol_atoms": {"50 K": 6.7, "100 K": 14.9, "200 K": 21.1, "298 K": 23.0, "600 K": 24.4, "1000 K": 24.7}, "isochoric_specific_heat_at_298_K_J_per_g_K": 0.369, "mean_on_site_force_constant_N_per_m": {"Tb": 182, "Cl": 75, "F": 102}, "rms_displacement_along_one_axis_at_298_K_Å": {"Tb": 0.084, "Cl": 0.113, "F": 0.124}, "rms_displacement_along_one_axis_at_0_K_Å": {"Tb": 0.033, "Cl": 0.057, "F": 0.068}, "rms_displacement_by_axis_at_298_K_Å": {"Tb": {"a": 0.086, "b": 0.086, "c": 0.08}, "Cl": {"a": 0.107, "b": 0.123, "c": 0.116}, "F": {"a": 0.121, "b": 0.133, "c": 0.121}}}, "ground_state": {"method": "r²SCAN", "program": "our DFT code", "energy_above_hull_meV_per_atom": 2, "magnetic_order_without_4f_moments": "none"}, "notes_on_the_results": {"notes": ["The zone's boundary is listed only where a wave doubles the cell. The softest mode there has 81% of its kinetic energy on Tb and 15% on Cl. Tb moves furthest."]}, "run_times": {"this_property": ["Our DFT code, r²SCAN single point, 64 runs: from 12 s (8 atoms, 72 k-points) to 31 s (16 atoms, 36 k-points) on 4 vCPUs (AMD EPYC), summing to 25 min.", "Our DFT code, r²SCAN DFPT permittivity and Born charges with their ground state (8 atoms, 72 k-points, 288-point k-mesh for the field's response in a reduced basis, 480-point k-mesh for the sum of the electric susceptibility): 70 s on 16 vCPUs (AMD EPYC).", "phonopy, phonon spectrum and thermal properties from given force constants (8 atoms): 2 s on 4 vCPUs (Intel Xeon).", "phonopy, phonon density of states from given force constants (8 atoms): 2 s on 4 vCPUs (Intel Xeon).", "phonopy, phonon dispersion from given force constants (8 atoms): 1 s on 4 vCPUs (Intel Xeon).", "Together these used 2.0 vCPU-hours."]}}